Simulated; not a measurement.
{"formula": "Rb2Ir3NbO12", "space_group": "C2", "property": "magnetic ground state among collinear orders", "method": {"name": "r²SCAN", "program": "The DFT code, and the DFT code for spin–orbit coupling, in r²SCAN's locally collinear form", "known_error": "On oxides and halides that come out as metals without a U in our tests, it told rightly whether a magnet has a net moment or is an antiferromagnet in 25 of 44, and gave moments to 32 of 38 that have no magnetic order. Its competing phases and elements may have used any of our builds. Put on one zero, their energies agreed within 0.13 meV per atom in nine of ten, but about one magnetic run in fifty ended in another state."}, "notes": ["The moments are spins alone, and a site's is that within a sphere whose radius is about 0.4 of its atom's shortest bond. That holds only a third to three quarters of a 4d or 5d ion's spin.", "A label such as Ir1 counts that element's sites, in the structure's order.", "The values with spin–orbit coupling rest on a further run, with no atom moved and the spins started along c. All the others leave it out.", "Without a U, r²SCAN can turn an insulating oxide or halide with moments into a metal.", "The magnetic orders were compared without spin–orbit coupling, which is strong on Ir, and can change which is lowest.", "r²SCAN can give a metal moments that are too large, or that the real one lacks, and can choose the wrong order."], "caution": "Some of these results are doubtful; see the notes after them.", "values": {"magnetic_order": "antiferromagnetic", "kind_of_order_is_decided_in_this_method": true, "net_moment_μB_per_formula_unit": 0.0, "site_moments_μB": {"Ir1": [0.72, -0.72], "Ir2": [0.76, -0.76], "O4": [0.22, -0.22], "O3": [0.29, -0.29], "O5": [0.05, -0.05], "O1": [0.17, -0.17]}, "with_spin_orbit": {"sizes_of_spin_moments_μB": {"Ir": 0.66, "O": {"from": 0.02, "to": 0.27}}}, "without_it_on_the_same_k_points": {"sizes_of_spin_moments_μB": {"Ir": 0.75, "O": {"from": 0.01, "to": 0.29}}}, "list_of_orders": [{"order": "spins opposed in 2/3 of the Ir–Ir pairs at 3.58 Å, 2/3 at 6.20 Å and 2/3 at 6.34 Å", "energy_meV_per_magnetic_atom": -19.8}, {"order": "the ground state's order (spins opposed in 2/3 of the Ir–Ir pairs at 3.58 Å, 1/3 at 6.20 Å and 2/3 at 6.34 Å)", "energy_meV_per_magnetic_atom": -15.1}, {"order": "spins opposed in 2/3 of the Ir–Ir pairs at 3.58 Å, 1/3 at 6.20 Å and 1/3 at 6.34 Å", "energy_meV_per_magnetic_atom": -12.1}, {"order": "spins opposed in 2/3 of the Ir–Ir pairs at 3.58 Å, 2/3 at 6.20 Å and 1/3 at 6.34 Å", "energy_meV_per_magnetic_atom": -11.6}, {"order": "parallel spins", "energy_meV_per_magnetic_atom": 0}]}, "structure": {"cell": {"a": 12.383, "b": 7.148, "c": 7.262, "beta": 124.23}, "sites": [["Rb", "4c", 0.12, 0, 0.3614], ["Ir", "2a", 0, 0.4806, 0], ["Ir", "4c", 0.2451, 0.2301, 0.9858], ["Nb", "2b", 0, 0.5034, 0.5], ["O", "4c", 0.0654, 0.4711, 0.3097], ["O", "4c", 0.1206, 0.6753, 0.0588], ["O", "4c", 0.1235, 0.2791, 0.6846], ["O", "4c", 0.1236, 0.2863, 0.0619], ["O", "4c", 0.1294, 0.6761, 0.6922], ["O", "4c", 0.185, 0.978, 0.9493]], "relaxed_in": "r²SCAN", "starting_structure": "a calculated one from the Alexandria database"}, "ground_state": {"method": "r²SCAN", "program": "The DFT code, and the DFT code for spin–orbit coupling, in r²SCAN's locally collinear form", "energy_above_hull_meV_per_atom": 22}, "notes_on_the_results": {"notes": ["By their coarse meshes of k-points, the list's energies can be several meV off.", "The crystal's relaxation began in space group R-3m with 18 atoms in the primitive cell, and didn't keep that symmetry.", "Spins are opposed in half of the Ir1–Ir2 pairs at 3.58 Å and in all of the Ir2–Ir2 pairs at 3.58 Å.", "This is the lowest state found from 11 collinear starts. The list's distances and energies, per Ir, are from rougher runs with fewer k-points, on the structure relaxed from parallel spins. With the two compared states relaxed and with the full k-points, this state lies 44 meV per Ir below parallel spins. The order that is lowest in the list ends 13.1 meV per Ir above this one. The list leaves out further states, from −1.3 up.", "This order ends lower than in the list, after a relaxation that shifts atoms by up to 0.15 Å.", "Spin–orbit coupling takes the ground state's density of states at the Fermi level from 0.23 to 0.30 per eV per atom. The states vary steeply with energy near the Fermi level, so their average can be far from the density at that level itself.", "The spins' common axis was held where it started, and another may be lower in energy.", "With spin–orbit coupling, Ir's spin density can point many ways within each atom, and r²SCAN has no unique form for that. The run with it takes the locally collinear form, which follows the spin's direction at each point. The gap and Ir's spin can depend strongly on that choice, and on the code. The projected form, which is the DFT code's default and takes only the spin along one axis, tends to give narrower gaps, and the multicollinear form wider ones. None is known to be the most accurate.", "The integral of the spin density's size, whatever its direction, is 4.81 μB per formula unit with the coupling and 5.40 without it."]}}